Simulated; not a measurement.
{"formula": "KNa2PuO5", "space_group": "Immm", "property": "band gap", "method": {"name": "HSE06, without phonons or spin–orbit coupling", "program": "dft", "known_error": "We have no test on such magnets, and in our tests on four magnetic dioxides of actinides HSE06 missed the measured gap by 0.3 eV on average."}, "notes": ["Whether the gap is direct is judged in the zone of the magnetic cell, which is twice as large as the crystal's primitive cell and folds its bands.", "Spin–orbit coupling, which is left out, splits a partly filled f shell, and may change this gap markedly.", "The remaining notes are on the crystal's structure and ground state.", "A partly filled 5f shell has several states in r²SCAN, and a calculation can end in one that is up to 0.1 eV per atom above the lowest, with another gap and another ranking of the magnetic orders.", "r²SCAN puts the filled 5f levels of plutonium too high and the empty ones too low, so the real gap may be much wider than r²SCAN's, as it was by 1.5 to 2 eV in our tests of three dioxides.", "r²SCAN can choose the wrong magnetic order, or give one to a crystal that really has none."], "caution": "The crystal's structure or ground state is in some doubt; see the notes after the results.", "values": {"band_gap_eV": 3.3, "gap_type": "indirect", "least_direct_gap_eV": 3.35, "band_gap_with_spin_orbit_eV": null}, "structure": {"cell": {"a": 4.301, "b": 5.913, "c": 10.816}, "sites": [["K", "2a", 0, 0, 0], ["Na", "4j", 0.5, 0, 0.2775], ["Pu", "2c", 0.5, 0.5, 0], ["O", "2d", 0.5, 0, 0.5], ["O", "8l", 0, 0.2262, 0.3728]], "relaxed_in": "r²SCAN", "starting_structure": "a calculated one from the Alexandria database"}, "ground_state": {"method": "r²SCAN", "program": "dft", "energy_above_hull_meV_per_atom": 23, "band_gap_eV": 1.97, "band_gap_with_spin_orbit_eV": 1.45, "magnetic_order": "antiferromagnetic"}, "notes_on_the_results": {"notes": ["HSE06 with spin–orbit coupling isn't set up here for magnets. The change that the coupling makes in r²SCAN would leave a gap of 2.78 eV, but what it does to this partly filled shell there needn't hold in HSE06.", "The remaining notes are on the crystal's structure and ground state.", "The ground state's moments on plutonium are the spins alone, without the orbital moments that spin–orbit coupling brings. The real moments on plutonium, and their order, may be quite different, or they may vanish."]}, "run_times": {"this_property": ["HSE06 single point with band energies, 2 runs (18 atoms, 24 k-points, bands at 4 k-points, spin-polarised): 3.0 to 5.1 min each on 16 vCPUs (Intel Xeon).", "PBEsol+U single point, 2 runs (18 atoms, 12 k-points, spin-polarised): 9 to 13 s each on 4 vCPUs (Intel Xeon).", "PBEsol+U search for the lowest filling of the orbitals (18 atoms, 12 k-points, spin-polarised, light settings): 12 s on 4 vCPUs (Intel Xeon).", "Together these used 2.2 vCPU-hours."]}}